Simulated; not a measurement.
{"formula": "Tl8SI3Cl3", "space_group": "R-3m", "property": "orbital make-up of the electronic states", "method": {"name": "r²SCAN+rVV10, with Löwdin's projections of the states", "program": "our DFT code", "known_error": "In our tests on 61 crystals, our DFT code and VASP agreed within 0.05 eV on a centre and 1 point on a share nine times in ten, but another choice of orbitals often changes a share by 10 to 60% of itself, and typically moves a centre by 0.1 eV, or by 0.3 for an early metal's d and 0.7 for a metal's p."}, "notes": ["Our DFT code projects the states on free atoms' orbitals, made orthogonal by Löwdin's method, and our own script averages over energy, so counts and shares are approximate.", "A shell's centre is the mean energy of the middle 80% of its filled states, over all its element's atoms, and its marks are the means around their 10% and 90% points. Its count includes its share of the bonds, so a formally empty shell has one too.", "Energies are from the valence-band top, and states are counted down to −17 eV. A shell may have gaps between its marks, so its centre is a mean and needn't be a level. Weight in a distant band can pull a mark far out, and the centre too.", "The shares of the highest filled and the lowest empty state are means over any states that are degenerate with them. Those within 0.3 eV can differ, since a flatter band nearby can outweigh that state.", "The rest of the states lies in shells that aren't named, such as most elements' outer s, or in no orbital, as between the atoms.", "These states are calculated without spin–orbit coupling, which would split I 5p and Tl 6p.", "The remaining notes are on the crystal's structure and ground state.", "Without spin–orbit coupling, the gap in r²SCAN+rVV10 of a halide of Tl or Pb is typically about 10% too narrow.", "With spin–orbit coupling a gap in r²SCAN+rVV10 is usually too narrow, so it needn't be nearer the real one than the gap without."], "values": {"filled_shells": {"Tl 6s": {"electrons_per_atom": 1.9, "centre_eV": -4.26, "lower_mark_eV": -5.5, "upper_mark_eV": -0.8}, "Tl 6p": {"electrons_per_atom": 0.9, "centre_eV": null, "lower_mark_eV": null, "upper_mark_eV": -0.8}, "S 3p": {"electrons_per_atom": 4.6, "centre_eV": -1.59, "lower_mark_eV": -4.9, "upper_mark_eV": -0.5}, "I 5p": {"electrons_per_atom": 5.2, "centre_eV": -1.83, "lower_mark_eV": -3.9, "upper_mark_eV": -0.9}, "Cl 3p": {"electrons_per_atom": 5.4, "centre_eV": -2.83, "lower_mark_eV": -4.7, "upper_mark_eV": -1.4}}, "shares_within_0.3_eV_of_the_valence_band_top_percent": {"Tl 6s": 29, "I 5p": 27, "S 3p": 23, "Cl 3p": 11, "Tl 6p": 9, "the rest": 1}, "shares_within_0.3_eV_of_the_conduction_band_bottom_percent": {"Tl 6p": 82, "S 3p": 2, "Tl 6s": 1, "the rest": 15}, "shares_of_the_highest_filled_state_percent": {"Tl 6s": 31, "I 5p": 27, "S 3p": 24, "Cl 3p": 11, "Tl 6p": 6, "the rest": 1}, "shares_of_the_lowest_empty_state_percent": {"Tl 6p": 84, "the rest": 16}}, "structure": {"cell": {"a": 9.149, "c": 23.857}, "sites": [["Tl", "6c", 0, 0, 0.2599], ["Tl", "18h", 0.1579, 0.8421, 0.0694], ["S", "3a", 0, 0, 0], ["I", "9d", 0.5, 0, 0.5], ["Cl", "9e", 0.5, 0, 0]], "relaxed_in": "r²SCAN+rVV10", "starting_structure": "a calculated one from the Alexandria database"}, "ground_state": {"method": "r²SCAN+rVV10", "program": "our DFT code", "energy_above_hull_meV_per_atom": 75, "magnetic_order": "none"}, "notes_on_the_results": {"notes": ["Part of Tl 6p lies far down, among the s bands, which pull its lower mark down to −13.1 eV, and can pull its centre too, which comes out at −3.89 eV, so neither is given as a value."]}, "run_times": {"this_property": ["Our DFT code, r²SCAN+rVV10 single point with density of states (15 atoms, 4×4×4 k-mesh, 8×8×8 k-mesh for the density of states): 52 s on 16 vCPUs (Intel Xeon)."]}}